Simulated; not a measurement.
{"material": "amorphous SiO₂/largely crystalline HfO₂ with an oxide layer of 75% Pb and 25% V", "family": "dipole layers between amorphous silica and largely crystalline hafnia", "design": {"dopant": "Pb", "codopant": "V", "share": 25}, "added_cations_1e14_per_cm2": {"Pb": 5.44, "V": 1.81}, "method": "Learned potentials made this structure. NEP89 quenched the two films, and PET-MAD relaxed them, and then, with every mass set to 25 u, melted the middle of the stack at 5000 K, held it at 3200 K for 4.5 ps, cooled it to 1400 K in 9 ps and then to 100 K, and relaxed it. r²SCAN at 500 eV (PAW, Γ point, dipole correction) then relaxed it for up to 12 steps, towards 0.12 eV/Å. Atoms tagged 0 stayed where the potentials put them, and those tagged 2 moved as one body. The undoped stacks' and crystalline oxides' values were calculated beforehand in the DFT code, with the same PAW files. A threshold shift is the vacuum step of a blank, which is the same stack with a layer of HfO₂, less this stack's.", "check_against_measurements": "This method missed its check: for six elements, differences between mean shifts were 0.32 V off, where 0.25 was allowed and predicting no change gives 0.44. That supports a large change's direction, and not its size. The other quantities are unchecked. No measured shift was compared for Pb. No measured shift was compared for V.", "limits": "There is no silicon channel, gate metal or fixed charge, and the layer was put at the interface by hand. The potentials have no explicit long-range electrostatics. PET-MAD's energies favour large dipoles more than r²SCAN's do, so it probably exaggerates differences between layers. The slab's free faces can set its gap. The melt's height is fixed by an assumed volume for each oxide, which the added thickness mostly repeats.", "note": "This is one small glass. Its step scatters from glass to glass by 0.6 to 1.2 V, depending on the layer, so only the mean of many is a prediction. A state's shares are as the DFT code divides it among the atoms, and another division would give other shares.", "zero_of_the_shifts": "The blank only adds HfO₂ to HfO₂, which should shift nothing, yet its vacuum step lies 0.26 ± 0.05 V from that of the stack with no layer, for an unknown cause. So the zero of these shifts is unsure by about that much, and those from the blank were mostly more negative than the measured ones.", "threshold_shift_of_all_cells_V": {"mean": -0.784, "standard_error": 0.07, "cells": 127, "mean_from_the_stack_with_no_layer": -0.523}, "r2SCAN": {"vacuum_step_hafnia_less_silica_eV": -1.048, "slab_gap_eV": 2.61, "highest_filled_state_shares": {"O": 0.95, "Si": 0.0, "Hf": 0.04, "Pb": 0.01, "V": 0.0}, "lowest_empty_state_shares": {"O": 0.3, "Si": 0.01, "Hf": 0.01, "Pb": 0.02, "V": 0.66}, "threshold_shift_V": -0.501, "largest_force_left_eV_per_angstrom": 0.178, "dopants": {"Pb": {"effective_coordination_number": 2.96, "oxygen_bond_angstrom": 2.301, "share_of_its_oxygens_on_Si": 0.57, "share_of_its_oxygens_on_Hf": 0.43}, "V": {"effective_coordination_number": 3.9, "oxygen_bond_angstrom": 1.71, "share_of_its_oxygens_on_Si": 0.12, "share_of_its_oxygens_on_Hf": 0.75}}, "Si_O_Si_bridges": 44, "oxygens_on_one_Si": 8, "O_O_bonds": 0}, "structure_from_the_learned_potentials": {"cell_angstrom": [10.5, 10.5, 30.0], "elements": "O O Si O O O O O O O Si O O O Si Si O O Si Si O O Si Si O O Si O Si Si O Si Si Si Si Si O Si Si O Si O Si O O O O O Si O O O O O O Si O O O O O O O Si O O Si O O O O O Hf O O Hf O O O O O Hf Hf Hf O Hf O O O O Hf O O O Hf O O Hf Hf O O O O O O O Hf O O O Hf Hf Hf O O O O O O O O Hf O O O Hf Hf Hf O Hf O Hf O O Hf O O O O Hf Hf Hf O O O O O O O O O O Pb O V V Pb Pb O Pb Pb Pb O", "tags": "0101110100101101000010010111110001110000000001010000111101111101111110002112122122111122222122111122112112122111211221212211211212222112112212211111111111111111111", "positions_angstrom": [[8.918, 8.432, 8.486], [1.237, 1.724, 13.616], [9.775, 1.052, 7.252], [7.88, 10.008, 10.314], [0.95, 9.7, 13.503], [5.506, 0.333, 11.154], [4.837, 8.443, 8.084], [0.401, 8.376, 15.712], [6.283, 1.078, 8.7], [0.777, 1.049, 6.665], [5.146, 7.701, 13.344], [5.702, 6.305, 5.655], [9.993, 8.178, 10.883], [5.231, 6.483, 10.087], [7.134, 6.383, 6.528], [1.427, 0.457, 12.608], [3.78, 4.45, 5.4], [2.109, 9.531, 5.54], [1.842, 8.138, 6.381], [5.511, 2.351, 8.054], [1.585, 6.427, 11.242], [2.535, 3.349, 7.354], [4.111, 5.93, 6.051], [8.268, 3.522, 10.516], [6.579, 3.515, 7.831], [3.02, 0.324, 12.269], [0.198, 1.701, 10.133], [1.602, 3.894, 12.142], [10.383, 8.677, 14.162], [8.605, 8.539, 10.061], [4.159, 5.885, 7.675], [8.142, 3.76, 7.553], [2.794, 3.078, 8.923], [1.456, 3.372, 13.651], [2.439, 5.001, 11.256], [0.083, 6.861, 11.681], [8.94, 2.442, 6.953], [2.239, 0.499, 6.238], [9.228, 8.556, 6.895], [8.087, 7.658, 6.126], [5.133, 6.892, 8.518], [8.111, 5.044, 6.528], [3.501, 2.99, 6.09], [4.367, 2.756, 9.123], [4.866, 2.257, 6.58], [0.522, 0.601, 11.29], [2.849, 6.98, 5.732], [6.188, 6.649, 12.582], [3.508, 9.333, 8.413], [3.264, 0.193, 7.519], [6.653, 6.576, 8.07], [2.259, 8.384, 7.95], [7.591, 7.387, 10.538], [3.878, 5.065, 11.921], [0.179, 4.035, 14.375], [4.141, 9.993, 11.411], [0.204, 7.961, 6.438], [2.496, 4.466, 9.727], [7.336, 2.186, 10.726], [4.458, 8.626, 12.197], [5.811, 8.656, 14.467], [2.798, 3.483, 14.588], [8.663, 4.085, 9.064], [6.79, 0.733, 10.229], [3.465, 9.676, 9.973], [7.229, 4.714, 11.12], [6.568, 6.246, 11.026], [1.672, 2.078, 9.538], [9.61, 5.588, 11.725], [9.102, 10.183, 6.643], [2.8, 1.732, 5.307], [9.939, 0.973, 8.872], [10.386, 7.996, 24.266], [5.076, 10.382, 21.002], [10.305, 2.494, 18.934], [6.886, 2.748, 24.269], [1.668, 5.127, 21.03], [1.639, 4.041, 24.64], [3.386, 1.273, 22.879], [5.148, 7.895, 20.662], [10.384, 9.248, 22.683], [3.386, 2.747, 24.266], [5.044, 1.107, 19.332], [10.459, 9.091, 20.582], [10.382, 10.487, 19.11], [8.533, 6.372, 19.269], [8.636, 1.602, 24.693], [3.386, 6.524, 22.881], [6.887, 6.523, 22.88], [8.634, 9.291, 24.641], [8.636, 5.411, 23.168], [8.679, 10.378, 21.041], [10.387, 6.525, 22.877], [1.635, 1.6, 24.691], [1.672, 1.238, 19.209], [6.907, 5.174, 19.048], [3.324, 7.655, 18.94], [10.368, 3.809, 20.563], [3.386, 7.997, 24.268], [5.136, 1.601, 24.692], [1.66, 10.412, 20.984], [8.784, 7.87, 20.627], [10.385, 1.274, 22.88], [9.082, 6.558, 17.041], [5.157, 6.664, 17.125], [5.136, 6.851, 24.693], [5.158, 6.482, 19.092], [6.885, 9.246, 22.684], [10.385, 3.998, 22.686], [6.898, 10.496, 19.185], [6.906, 8.99, 20.534], [8.683, 1.123, 19.382], [6.887, 7.996, 24.268], [1.598, 7.842, 20.78], [3.441, 2.379, 18.99], [5.132, 4.042, 24.641], [8.632, 4.043, 24.643], [3.412, 5.139, 19.092], [6.886, 1.274, 22.881], [8.399, 1.163, 17.15], [8.638, 6.85, 24.693], [5.136, 0.16, 23.168], [6.967, 7.692, 18.938], [1.608, 2.65, 20.692], [3.386, 3.997, 22.683], [3.438, 3.75, 20.55], [6.844, 3.839, 20.582], [1.635, 0.161, 23.165], [5.161, 5.126, 21.001], [5.136, 5.411, 23.168], [5.135, 9.291, 24.641], [8.634, 0.162, 23.168], [6.886, 3.996, 22.685], [1.428, 6.239, 17.135], [3.38, 9.001, 20.529], [1.634, 9.292, 24.639], [3.366, 10.386, 19.017], [8.584, 5.164, 21.01], [3.386, 9.246, 22.683], [10.386, 2.747, 24.269], [1.77, 6.347, 19.368], [1.635, 5.411, 23.168], [1.635, 6.851, 24.693], [5.208, 2.577, 20.754], [6.969, 3.195, 15.958], [5.399, 1.132, 17.08], [10.378, 5.3, 19.173], [0.164, 7.909, 18.659], [4.11, 6.749, 14.174], [9.754, 2.834, 10.873], [1.55, 1.526, 17.1], [8.575, 2.63, 20.742], [4.76, 4.569, 13.805], [0.09, 7.272, 13.325], [0.117, 7.284, 17.059], [6.88, 2.046, 17.089], [7.41, 8.882, 15.933], [3.178, 1.388, 15.659], [8.851, 9.074, 14.261], [3.696, 7.83, 16.186], [8.99, 5.343, 13.8], [10.26, 2.811, 16.65], [6.852, 2.548, 18.788]]}, "structure_after_r2SCAN": {"cell_angstrom": [10.5, 10.5, 30.0], "elements": "O O Si O O O O O O O Si O O O Si Si O O Si Si O O Si Si O O Si O Si Si O Si Si Si Si Si O Si Si O Si O Si O O O O O Si O O O O O O Si O O O O O O O Si O O Si O O O O O Hf O O Hf O O O O O Hf Hf Hf O Hf O O O O Hf O O O Hf O O Hf Hf O O O O O O O Hf O O O Hf Hf Hf O O O O O O O O Hf O O O Hf Hf Hf O Hf O Hf O O Hf O O O O Hf Hf Hf O O O O O O O O O O Pb O V V Pb Pb O Pb Pb Pb O", "tags": "0101110100101101000010010111110001110000000001010000111101111101111110002112122122111122222122111122112112122111211221212211211212222112112212211111111111111111111", "positions_angstrom": [[8.918, 8.432, 8.486], [1.377, 1.741, 13.561], [9.775, 1.052, 7.252], [7.888, 10.022, 10.307], [0.986, 9.712, 13.377], [5.532, 0.371, 11.152], [4.837, 8.443, 8.084], [0.805, 8.506, 15.584], [6.283, 1.078, 8.7], [0.777, 1.049, 6.665], [5.26, 7.788, 13.327], [5.702, 6.305, 5.655], [9.955, 8.202, 10.919], [5.226, 6.476, 10.084], [7.134, 6.383, 6.528], [1.484, 0.479, 12.55], [3.78, 4.45, 5.4], [2.109, 9.531, 5.54], [1.842, 8.138, 6.381], [5.511, 2.351, 8.054], [1.501, 6.422, 11.104], [2.535, 3.349, 7.354], [4.111, 5.93, 6.051], [8.285, 3.542, 10.525], [6.579, 3.515, 7.831], [3.079, 0.352, 12.23], [0.198, 1.72, 10.117], [1.576, 3.919, 12.066], [10.541, 8.648, 14.111], [8.598, 8.551, 10.059], [4.159, 5.885, 7.675], [8.142, 3.76, 7.553], [2.794, 3.078, 8.923], [1.356, 3.391, 13.556], [2.398, 5.05, 11.205], [0.051, 6.861, 11.678], [8.94, 2.442, 6.953], [2.239, 0.499, 6.238], [9.228, 8.556, 6.895], [8.087, 7.658, 6.126], [5.133, 6.892, 8.518], [8.111, 5.044, 6.528], [3.501, 2.99, 6.09], [4.367, 2.756, 9.123], [4.866, 2.257, 6.58], [0.547, 0.63, 11.261], [2.849, 6.98, 5.732], [6.219, 6.654, 12.575], [3.508, 9.333, 8.413], [3.264, 0.193, 7.519], [6.653, 6.576, 8.07], [2.259, 8.384, 7.95], [7.565, 7.408, 10.511], [3.79, 5.228, 11.955], [-0.017, 3.901, 14.215], [4.185, 10.008, 11.386], [0.204, 7.961, 6.438], [2.541, 4.481, 9.702], [7.373, 2.19, 10.719], [4.524, 8.647, 12.165], [5.967, 8.776, 14.382], [2.612, 3.705, 14.579], [8.663, 4.085, 9.064], [6.812, 0.751, 10.221], [3.486, 9.678, 9.968], [7.212, 4.716, 11.098], [6.573, 6.25, 11.01], [1.669, 2.096, 9.525], [9.53, 5.636, 11.777], [9.102, 10.183, 6.643], [2.8, 1.732, 5.307], [9.939, 0.973, 8.872], [11.14, 8.274, 24.062], [5.837, 10.663, 20.778], [11.103, 2.73, 18.828], [7.64, 3.026, 24.065], [2.44, 5.407, 20.828], [2.393, 4.319, 24.437], [4.14, 1.55, 22.675], [5.9, 8.186, 20.412], [11.138, 9.525, 22.479], [4.14, 3.024, 24.063], [5.798, 1.416, 19.103], [11.166, 9.359, 20.381], [11.118, 10.723, 18.892], [9.298, 6.659, 19.136], [9.39, 1.88, 24.489], [4.14, 6.801, 22.677], [7.641, 6.8, 22.677], [9.388, 9.569, 24.437], [9.39, 5.688, 22.964], [9.417, 10.671, 20.824], [11.141, 6.803, 22.673], [2.389, 1.878, 24.487], [2.418, 1.509, 19.047], [7.638, 5.496, 18.854], [4.035, 7.943, 18.734], [11.119, 4.054, 20.396], [4.14, 8.274, 24.064], [5.89, 1.878, 24.488], [2.406, 10.679, 20.779], [9.496, 8.146, 20.522], [11.14, 1.552, 22.676], [9.776, 6.514, 16.867], [5.906, 7.246, 16.917], [5.891, 7.128, 24.489], [5.923, 6.802, 18.882], [7.639, 9.524, 22.48], [11.139, 4.275, 22.482], [7.661, 10.796, 18.948], [7.663, 9.311, 20.327], [9.451, 1.414, 19.134], [7.641, 8.273, 24.064], [2.307, 8.126, 20.534], [4.178, 2.669, 18.792], [5.886, 4.319, 24.438], [9.387, 4.32, 24.439], [4.186, 5.436, 18.871], [7.64, 1.551, 22.677], [9.191, 1.727, 16.977], [9.392, 7.128, 24.489], [5.89, 0.438, 22.964], [7.77, 8.008, 18.726], [2.388, 2.926, 20.539], [4.14, 4.274, 22.479], [4.197, 4.033, 20.35], [7.567, 4.125, 20.373], [2.389, 0.439, 22.962], [5.902, 5.419, 20.801], [5.89, 5.689, 22.965], [5.889, 9.568, 24.437], [9.389, 0.44, 22.964], [7.64, 4.273, 22.481], [2.163, 6.508, 16.966], [4.114, 9.299, 20.314], [2.388, 9.569, 24.435], [4.123, 10.661, 18.797], [9.336, 5.438, 20.815], [4.14, 9.523, 22.48], [11.14, 3.024, 24.065], [2.516, 6.601, 19.173], [2.389, 5.689, 22.965], [2.389, 7.128, 24.489], [5.943, 2.856, 20.578], [7.549, 3.653, 15.804], [6.166, 1.418, 16.855], [11.143, 5.515, 18.991], [0.662, 8.085, 18.483], [4.219, 6.901, 14.232], [9.774, 2.859, 10.862], [2.214, 1.804, 16.965], [9.285, 2.916, 20.5], [4.642, 4.73, 13.824], [0.259, 7.238, 13.302], [0.704, 7.395, 16.904], [7.584, 2.434, 16.87], [7.508, 9.028, 16.013], [3.618, 1.687, 15.4], [9.002, 8.889, 14.336], [4.13, 8.226, 16.157], [8.914, 5.452, 13.903], [11.129, 3.478, 16.636], [7.471, 2.891, 18.581]]}, "run_times": ["melt and quench of 2 cells with the learned potential PET-MAD, 64 runs (163 atoms): 3,244 to 5,828 s each on 4 vCPUs (AMD EPYC, Intel Xeon).", "r²SCAN relaxation, 127 runs (163 atoms): 108 to 819 s each on 16 vCPUs (AMD EPYC, Intel Xeon).", "HSE06 single point, 4 runs (163 atoms): 756 to 891 s each on 16 vCPUs (AMD EPYC)."]}